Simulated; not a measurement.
{"material": "WGe₂ on ZnO(0001)", "family": "contacts to zinc oxide and gallium oxide", "design": {"semiconductor": "ZnO", "face": "(0001)", "contact": "WGe2"}, "name": "WGe₂ on ZnO(0001)", "semiconductor": "ZnO", "semiconductor_face": "(0001)", "contact": "WGe2", "contact_structure": "MoSi₂ type", "contact_space_group": "I4/mmm", "spin": "none, so any magnetic order is left out", "terminating_element": null, "segregated_element": null, "method": "Periodic cells of alternating semiconductor and contact, each with two interfaces and its own orientation of the contact, which takes the strain. The learned potential PET-MAD chose each cell's endings and arrangement. Our DFT code then relaxed all but the semiconductor's middle in r²SCAN (PAW, 480 eV). A barrier joins r²SCAN's Fermi level to the bulk's HSE06 band edges through the electrostatic potential in that middle, with spin–orbit coupling in the valence edge. It is the named face's, and the interface energy is the mean of that face's and the opposite one's. The interface energy is against the bulk semiconductor and the strained contact, whose strain energy is the learned potential's, at the chemical potentials given, which are in the middle of any range that is left free, and against the pure element for any added atoms. That with no reservoir has each cell at the potentials that favour it least, of those that the two crystals allow. A relaxation has settled once its forces are under 0.12 eV/Å and the next step promises under 0.03 eV, or once they are under 0.35 eV/Å and two steps have gained under 0.03 eV.", "check_against_measurements": {"summary": "This method failed its comparison with measurements on such contacts. Against published electron barriers of 28 contacts on ZnO and β-Ga₂O₃, it was 0.57 eV off (root mean square), and 0.28 eV too low on average. The difference between two contacts was 0.75 eV off, which is worse than the 0.25 eV of predicting none, as it makes barriers vary with the metal far more than measured ones do. Compounds and interface energies are unchecked. That comparison came before the search was made to favour stoichiometric faces, and a rerun of most of its cases was still worse than predicting none. The calculated gaps of ZnO and β-Ga₂O₃ are only 2.50 and 4.19 eV, against a measured 3.35 (as quoted in Allen's thesis, University of Canterbury, 2008) and 4.88 (as quoted by Mock et al., Physical Review B 96, 245205, 2017), so hole barriers are probably too low. So these values are this method's, and aren't known to be a real contact's.", "properties": {}}, "notes": ["on this polar face the barrier is rough, as the potential's slope in the semiconductor's middle is followed in a straight line to the face", "every interface is clean and at 0 K; the search lets the outer 3 to 4 Å of each crystal mix, which for a reactive metal can take up most or all of the contact, as that may be only 11 Å thick", "the search is short and can miss the lowest arrangement, and the barriers have no image lowering or band bending", "the k-mesh is shifted to leave out the zone's centre, so states at a band's very edge aren't sampled; a negative barrier means that the Fermi level lies in the band, and its size is rough", "VASP supplied the band edges' small steps from the k-mesh to the true extrema, and the spin–orbit shift", "in choosing the cells, any more or less O than a stoichiometric face has was priced at whichever end of the semiconductor's range of chemical potentials favours it least", "the search could add or remove outer atoms, so the element that meets the contact needn't be the one that usually ends this face"], "caution": "Some of these results are doubtful; see the notes after them.", "electron_barrier_eV": 0.03, "hole_barrier_eV": 2.46, "hse06_band_gap_eV": 2.5, "interface_energy_J_per_m2": 1.47, "interface_energy_with_no_reservoir_J_per_m2": 1.47, "values_are": "means over the cells", "cells_without_a_result": 0, "barrier_standard_error_eV": 0.19, "barrier_standard_error_is": "from the 0.27 eV by which such a contact's cells usually scatter", "chemical_potentials_against_the_elements_eV": {"Zn": -1.64, "O": -1.64, "W": 0.13, "Ge": 0.13}, "cells": [{"contact_face": "(101)", "contact_strains_percent": [4.1, -4.9], "area_angstrom2": 72.7, "formula": "Ge48O72W20Zn72", "electron_barrier_eV": 0.19, "hole_barrier_eV": 2.31, "interface_energy_J_per_m2": 1.45, "rough_electron_barrier_at_the_opposite_face_eV": -0.39, "k_mesh": [4, 2, 1], "largest_force_eV_per_angstrom": 0.059, "relaxation_settled": true, "thickest_mixed_layer_angstrom": 0.0, "contact_atoms": 68, "contact_atoms_over_3.6_angstrom_from_the_semiconductors": 53, "structure_from_the_learned_potential": {"lattice_angstrom": [[6.478, 0.0, 0.0], [0.0, 11.219, 0.0], [-3.37, -1.564, 38.678]], "species": ["Ge", "Ge", "Ge", "Ge", "Ge", "W", "W", "W", "W", "W", "Ge", "Ge", "Ge", "Ge", "Ge", "Ge", "Ge", "Ge", "O", "O", "O", "O", "O", "O", "O", "O", "Zn", "Zn", "Zn", "Zn", "Zn", "Zn", "Zn", "Zn", "O", "O", "O", "O", "O", "O", "O", "O", "Zn", "Zn", "Zn", "Zn", "Zn", "Zn", "Zn", "Zn", "O", "O", "O", "O", "O", "O", "O", "O", "Zn", "Zn", "Zn", "Zn", "Zn", "Zn", "Zn", "Zn", "O", "O", "O", "O", "O", "O", "O", "O", "Zn", "Zn", "Zn", "Zn", "Zn", "Zn", "Zn", "Zn", "O", "O", "O", "O", "O", "O", "O", "O", "Zn", "Zn", "Zn", "Zn", "Zn", "Zn", "Zn", "Zn", "O", "O", "O", "O", "O", "O", "O", "O", "Zn", "Zn", "Zn", "Zn", "Zn", "Zn", "Zn", "Zn", "O", "O", "O", "O", "O", "O", "O", "O", "Zn", "Zn", "Zn", "Zn", "Zn", "Zn", "Zn", "Zn", "O", "O", "O", "O", "O", "O", "O", "O", "Zn", "Zn", "Zn", "Zn", "Zn", "Zn", "Zn", "Zn", "O", "O", "O", "O", "Zn", "O", "O", "O", "O", "Zn", "Zn", "Zn", "Zn", "Zn", "Zn", "Zn", "Ge", "Ge", "Ge", "Ge", "Ge", "Ge", "Ge", "Ge", "Ge", "Ge", "W", "W", "W", "W", "W", "Ge", "Ge", "Ge", "Ge", "Ge", "Ge", "Ge", "Ge", "Ge", "Ge", "W", "W", "W", "W", "W", "Ge", "Ge", "Ge", "Ge", "Ge", "Ge", "Ge", "Ge", "Ge", "Ge", "W", "W", "W", "W", "W", "Ge", "Ge", "Ge", "Ge", "Ge"], "cartesian_positions_angstrom": [[2.258, 3.18, -15.5], [6.112, 5.407, -15.496], [4.824, 0.949, -15.321], [1.035, 9.839, -15.074], [3.535, 7.642, -15.112], [5.027, 9.729, -14.385], [2.404, 0.779, -14.375], [3.777, 4.942, -14.404], [6.346, 2.875, -14.405], [1.047, 7.272, -14.272], [0.09, 0.336, -13.193], [6.224, 5.319, -13.003], [4.278, 2.512, -13.023], [1.905, 3.239, -12.896], [5.15, 7.982, -12.623], [3.263, 10.482, -12.603], [3.179, 6.384, -12.522], [1.851, 8.567, -12.319], [4.703, 2.752, -10.991], [0.104, 0.101, -10.986], [1.644, 2.87, -10.905], [3.355, 11.098, -10.758], [6.384, 5.497, -10.846], [5.047, 8.413, -10.682], [3.166, 5.736, -10.695], [1.59, 8.417, -10.457], [6.426, 1.961, -10.314], [4.748, 4.586, -10.204], [3.168, 1.801, -10.188], [5.089, 10.331, -10.132], [1.557, 4.688, -10.119], [1.588, 10.414, -10.046], [0.039, 7.269, -9.993], [3.372, 7.601, -9.939], [6.46, 1.896, -8.318], [4.823, 4.654, -8.236], [3.218, 1.851, -8.237], [4.912, 10.3, -8.182], [1.602, 4.672, -8.174], [1.629, 10.319, -8.12], [0.01, 7.44, -8.066], [3.273, 7.502, -8.032], [4.842, 2.786, -7.56], [1.598, 2.783, -7.551], [3.285, 11.222, -7.508], [3.228, 5.587, -7.497], [0.014, 0.077, -7.501], [6.434, 5.546, -7.478], [1.615, 8.437, -7.469], [4.909, 8.455, -7.443], [0.006, 0.026, -5.556], [3.251, 11.228, -5.556], [1.614, 2.799, -5.59], [6.466, 5.59, -5.534], [4.852, 2.8, -5.598], [3.233, 5.602, -5.544], [1.62, 8.425, -5.519], [4.87, 8.428, -5.504], [4.87, 10.303, -4.882], [1.625, 10.299, -4.891], [6.471, 1.89, -4.89], [4.843, 4.657, -4.887], [3.233, 1.876, -4.898], [1.616, 4.661, -4.892], [6.486, 7.465, -4.885], [3.242, 7.477, -4.891], [4.858, 10.284, -2.929], [1.619, 10.284, -2.929], [6.478, 1.87, -2.929], [4.858, 4.675, -2.929], [3.239, 1.87, -2.929], [1.619, 4.675, -2.929], [6.478, 7.48, -2.929], [3.239, 7.48, -2.929], [0.0, 0.0, -2.296], [3.239, 11.219, -2.296], [1.619, 2.805, -2.296], [6.478, 5.61, -2.296], [4.858, 2.805, -2.296], [3.239, 5.61, -2.296], [1.619, 8.415, -2.296], [4.858, 8.415, -2.296], [0.0, 0.0, -0.316], [3.239, 11.219, -0.316], [1.619, 2.805, -0.316], [6.478, 5.61, -0.316], [4.858, 2.805, -0.316], [3.239, 5.61, -0.316], [1.619, 8.415, -0.316], [4.858, 8.415, -0.316], [4.858, 10.284, 0.316], [1.619, 10.284, 0.316], [6.478, 1.87, 0.316], [4.858, 4.675, 0.316], [3.239, 1.87, 0.316], [1.619, 4.675, 0.316], [6.478, 7.48, 0.316], [3.239, 7.48, 0.316], [4.858, 10.284, 2.296], [1.619, 10.284, 2.296], [6.478, 1.87, 2.296], [4.858, 4.675, 2.296], [3.239, 1.87, 2.296], [1.619, 4.675, 2.296], [6.478, 7.48, 2.296], [3.239, 7.48, 2.296], [0.0, 0.0, 2.929], [3.239, 11.219, 2.929], [1.619, 2.805, 2.929], [6.478, 5.61, 2.929], [4.858, 2.805, 2.929], [3.239, 5.61, 2.929], [1.619, 8.415, 2.929], [4.858, 8.415, 2.929], [0.003, 0.012, 4.916], [3.249, 11.219, 4.914], [1.611, 2.798, 4.914], [6.467, 5.6, 4.914], [4.855, 2.804, 4.918], [3.225, 5.606, 4.922], [1.618, 8.421, 4.918], [4.865, 8.41, 4.92], [4.868, 10.286, 5.51], [1.622, 10.297, 5.51], [6.472, 1.876, 5.544], [4.848, 4.669, 5.525], [3.232, 1.87, 5.514], [1.605, 4.66, 5.52], [6.485, 7.466, 5.509], [3.237, 7.479, 5.505], [0.032, 7.446, 7.512], [3.221, 1.864, 7.503], [4.825, 4.675, 7.526], [4.892, 10.276, 7.508], [1.631, 10.316, 7.507], [6.463, 1.887, 7.548], [1.585, 4.642, 7.516], [3.236, 7.487, 7.51], [3.188, 5.604, 8.068], [1.617, 8.449, 8.066], [4.886, 8.395, 8.049], [1.625, 2.787, 8.162], [6.456, 5.578, 8.126], [3.274, 11.22, 8.098], [0.012, 0.015, 8.124], [4.82, 2.8, 8.126], [3.1, 5.651, 10.07], [4.921, 8.326, 10.054], [3.351, 11.205, 10.08], [1.634, 8.519, 10.082], [3.231, 7.52, 10.539], [1.646, 2.781, 10.171], [6.419, 5.542, 10.146], [4.765, 2.806, 10.124], [0.027, 0.036, 10.143], [1.562, 4.631, 10.803], [1.682, 10.373, 10.74], [4.737, 4.691, 10.711], [0.073, 7.437, 10.705], [4.93, 10.223, 10.72], [6.426, 1.914, 10.734], [3.233, 1.814, 10.903], [2.272, 0.337, 13.032], [3.806, 4.776, 13.046], [1.042, 7.123, 13.037], [4.916, 9.375, 13.062], [6.286, 2.572, 13.119], [1.159, 4.423, 13.879], [2.398, 8.888, 14.029], [3.674, 2.085, 14.02], [4.966, 6.686, 14.017], [6.26, -0.122, 14.138], [2.559, 6.28, 15.127], [3.829, 10.786, 15.183], [-0.044, 8.539, 15.177], [5.175, 4.002, 15.164], [1.275, 1.78, 15.186], [4.026, 8.234, 16.138], [2.743, 3.754, 16.089], [0.146, 5.977, 16.094], [1.44, 10.478, 16.165], [5.328, 1.508, 16.161], [4.228, 5.649, 17.166], [0.356, 3.419, 17.167], [5.511, 10.143, 17.199], [1.626, 7.886, 17.178], [2.932, 1.18, 17.191], [0.527, 0.892, 18.209], [3.11, 9.862, 18.201], [1.822, 5.386, 18.196], [4.418, 3.142, 18.209], [5.697, 7.618, 18.207], [2.016, 2.862, 19.231], [4.612, 0.586, 19.242], [3.304, 7.324, 19.267], [5.896, 5.107, 19.244], [0.718, 9.548, 19.257], [3.488, 4.755, 20.258], [6.075, 2.518, 20.222], [4.77, 9.202, 20.273], [0.877, 6.974, 20.292], [2.193, 0.242, 20.229], [6.265, -0.049, 21.242], [2.364, 8.944, 21.255], [1.084, 4.454, 21.261], [3.683, 2.206, 21.24], [4.962, 6.686, 21.315], [1.312, 1.865, 22.266], [3.852, 10.853, 22.327], [2.545, 6.479, 22.39], [5.206, 4.202, 22.395], [-0.059, 8.672, 22.385]]}, "structure_relaxed_in_r2scan": {"lattice_angstrom": [[6.478, 0.0, 0.0], [0.0, 11.219, 0.0], [-3.345, -1.545, 38.646]], "species": ["Ge", "Ge", "Ge", "Ge", "Ge", "W", "W", "W", "W", "W", "Ge", "Ge", "Ge", "Ge", "Ge", "Ge", "Ge", "Ge", "O", "O", "O", "O", "O", "O", "O", "O", "Zn", "Zn", "Zn", "Zn", "Zn", "Zn", "Zn", "Zn", "O", "O", "O", "O", "O", "O", "O", "O", "Zn", "Zn", "Zn", "Zn", "Zn", "Zn", "Zn", "Zn", "O", "O", "O", "O", "O", "O", "O", "O", "Zn", "Zn", "Zn", "Zn", "Zn", "Zn", "Zn", "Zn", "O", "O", "O", "O", "O", "O", "O", "O", "Zn", "Zn", "Zn", "Zn", "Zn", "Zn", "Zn", "Zn", "O", "O", "O", "O", "O", "O", "O", "O", "Zn", "Zn", "Zn", "Zn", "Zn", "Zn", "Zn", "Zn", "O", "O", "O", "O", "O", "O", "O", "O", "Zn", "Zn", "Zn", "Zn", "Zn", "Zn", "Zn", "Zn", "O", "O", "O", "O", "O", "O", "O", "O", "Zn", "Zn", "Zn", "Zn", "Zn", "Zn", "Zn", "Zn", "O", "O", "O", "O", "O", "O", "O", "O", "Zn", "Zn", "Zn", "Zn", "Zn", "Zn", "Zn", "Zn", "O", "O", "O", "O", "Zn", "O", "O", "O", "O", "Zn", "Zn", "Zn", "Zn", "Zn", "Zn", "Zn", "Ge", "Ge", "Ge", "Ge", "Ge", "Ge", "Ge", "Ge", "Ge", "Ge", "W", "W", "W", "W", "W", "Ge", "Ge", "Ge", "Ge", "Ge", "Ge", "Ge", "Ge", "Ge", "Ge", "W", "W", "W", "W", "W", "Ge", "Ge", "Ge", "Ge", "Ge", "Ge", "Ge", "Ge", "Ge", "Ge", "W", "W", "W", "W", "W", "Ge", "Ge", "Ge", "Ge", "Ge"], "cartesian_positions_angstrom": [[2.271, 3.147, -15.463], [6.073, 5.386, -15.472], [4.822, 0.934, -15.337], [1.005, 9.815, -15.108], [3.466, 7.649, -15.091], [5.022, 9.751, -14.386], [2.415, 0.776, -14.366], [3.761, 4.935, -14.356], [6.35, 2.852, -14.358], [0.995, 7.268, -14.217], [0.088, 0.342, -13.212], [6.135, 5.3, -13.005], [4.237, 2.431, -13.1], [1.885, 3.239, -12.868], [5.12, 8.026, -12.621], [3.254, 10.506, -12.579], [3.198, 6.383, -12.49], [1.894, 8.558, -12.344], [4.711, 2.77, -10.933], [0.115, 0.092, -10.934], [1.66, 2.874, -10.891], [3.354, 11.103, -10.736], [6.38, 5.505, -10.774], [5.046, 8.408, -10.668], [3.162, 5.749, -10.656], [1.62, 8.41, -10.451], [6.418, 1.967, -10.361], [4.746, 4.587, -10.2], [3.192, 1.808, -10.192], [5.093, 10.331, -10.146], [1.556, 4.692, -10.12], [1.599, 10.392, -10.054], [0.058, 7.288, -10.005], [3.382, 7.602, -9.916], [6.462, 1.903, -8.322], [4.814, 4.657, -8.207], [3.214, 1.845, -8.222], [4.918, 10.298, -8.177], [1.604, 4.673, -8.161], [1.629, 10.316, -8.112], [0.019, 7.438, -8.06], [3.283, 7.51, -8.007], [4.844, 2.783, -7.577], [1.597, 2.783, -7.566], [3.288, 11.216, -7.521], [3.225, 5.592, -7.497], [0.018, 0.088, -7.522], [6.433, 5.545, -7.491], [1.617, 8.438, -7.474], [4.926, 8.459, -7.446], [0.009, 0.025, -5.556], [3.254, 11.224, -5.552], [1.616, 2.797, -5.585], [6.466, 5.588, -5.527], [4.853, 2.796, -5.593], [3.233, 5.602, -5.53], [1.622, 8.425, -5.51], [4.876, 8.429, -5.493], [4.875, 10.306, -4.894], [1.625, 10.302, -4.904], [6.472, 1.89, -4.903], [4.844, 4.654, -4.9], [3.235, 1.875, -4.913], [1.616, 4.659, -4.904], [6.49, 7.463, -4.896], [3.246, 7.48, -4.903], [4.858, 10.284, -2.929], [1.619, 10.284, -2.929], [6.478, 1.87, -2.929], [4.858, 4.675, -2.929], [3.239, 1.87, -2.929], [1.619, 4.675, -2.929], [6.478, 7.48, -2.929], [3.239, 7.48, -2.929], [0.0, 0.0, -2.296], [3.239, 11.219, -2.296], [1.619, 2.805, -2.296], [6.478, 5.61, -2.296], [4.858, 2.805, -2.296], [3.239, 5.61, -2.296], [1.619, 8.415, -2.296], [4.858, 8.415, -2.296], [0.0, 0.0, -0.316], [3.239, 11.219, -0.316], [1.619, 2.805, -0.316], [6.478, 5.61, -0.316], [4.858, 2.805, -0.316], [3.239, 5.61, -0.316], [1.619, 8.415, -0.316], [4.858, 8.415, -0.316], [4.858, 10.284, 0.316], [1.619, 10.284, 0.316], [6.478, 1.87, 0.316], [4.858, 4.675, 0.316], [3.239, 1.87, 0.316], [1.619, 4.675, 0.316], [6.478, 7.48, 0.316], [3.239, 7.48, 0.316], [4.858, 10.284, 2.296], [1.619, 10.284, 2.296], [6.478, 1.87, 2.296], [4.858, 4.675, 2.296], [3.239, 1.87, 2.296], [1.619, 4.675, 2.296], [6.478, 7.48, 2.296], [3.239, 7.48, 2.296], [0.0, 0.0, 2.929], [3.239, 11.219, 2.929], [1.619, 2.805, 2.929], [6.478, 5.61, 2.929], [4.858, 2.805, 2.929], [3.239, 5.61, 2.929], [1.619, 8.415, 2.929], [4.858, 8.415, 2.929], [0.004, 0.013, 4.902], [3.25, 11.218, 4.899], [1.611, 2.798, 4.898], [6.465, 5.6, 4.901], [4.855, 2.807, 4.905], [3.223, 5.608, 4.907], [1.62, 8.421, 4.904], [4.865, 8.408, 4.907], [4.87, 10.286, 5.527], [1.624, 10.298, 5.526], [6.471, 1.879, 5.56], [4.844, 4.674, 5.545], [3.232, 1.872, 5.53], [1.604, 4.661, 5.536], [6.488, 7.466, 5.529], [3.238, 7.48, 5.53], [0.038, 7.441, 7.507], [3.22, 1.863, 7.496], [4.814, 4.681, 7.522], [4.896, 10.271, 7.5], [1.636, 10.317, 7.497], [6.459, 1.89, 7.538], [1.579, 4.64, 7.507], [3.238, 7.488, 7.511], [3.174, 5.602, 8.117], [1.617, 8.454, 8.108], [4.896, 8.394, 8.089], [1.625, 2.786, 8.199], [6.454, 5.572, 8.171], [3.279, 11.22, 8.136], [0.016, 0.017, 8.153], [4.816, 2.804, 8.159], [3.058, 5.656, 10.095], [4.944, 8.317, 10.069], [3.37, 11.198, 10.093], [1.635, 8.531, 10.098], [3.24, 7.531, 10.557], [1.642, 2.766, 10.177], [6.399, 5.525, 10.155], [4.756, 2.822, 10.126], [0.037, 0.04, 10.134], [1.532, 4.604, 10.904], [1.691, 10.387, 10.801], [4.706, 4.701, 10.757], [0.093, 7.418, 10.756], [4.955, 10.228, 10.765], [6.415, 1.917, 10.773], [3.242, 1.813, 10.938], [2.232, 0.335, 13.059], [3.799, 4.853, 13.083], [1.028, 7.136, 13.076], [4.847, 9.413, 13.085], [6.24, 2.558, 13.137], [1.163, 4.427, 13.815], [2.387, 8.879, 14.038], [3.682, 2.058, 13.965], [4.953, 6.766, 13.972], [6.246, -0.147, 14.134], [2.546, 6.258, 15.13], [3.806, 10.779, 15.188], [-0.055, 8.528, 15.187], [5.161, 3.976, 15.163], [1.264, 1.762, 15.171], [4.028, 8.233, 16.131], [2.745, 3.759, 16.063], [0.147, 5.98, 16.067], [1.439, 10.484, 16.157], [5.328, 1.518, 16.135], [4.229, 5.652, 17.15], [0.355, 3.426, 17.144], [5.509, 10.147, 17.187], [1.625, 7.883, 17.17], [2.932, 1.186, 17.172], [0.541, 0.89, 18.205], [3.124, 9.86, 18.21], [1.834, 5.378, 18.198], [4.42, 3.146, 18.215], [5.705, 7.616, 18.218], [2.029, 2.866, 19.214], [4.629, 0.593, 19.226], [3.316, 7.323, 19.258], [5.912, 5.103, 19.221], [0.738, 9.546, 19.245], [3.494, 4.764, 20.24], [6.08, 2.518, 20.215], [4.775, 9.211, 20.265], [0.875, 6.974, 20.285], [2.202, 0.251, 20.209], [6.291, -0.055, 21.235], [2.386, 8.945, 21.256], [1.092, 4.453, 21.255], [3.709, 2.216, 21.244], [4.968, 6.692, 21.336], [1.341, 1.882, 22.24], [3.879, 10.872, 22.312], [2.541, 6.462, 22.382], [5.209, 4.192, 22.386], [-0.027, 8.665, 22.361]]}}, {"contact_face": "(110)", "contact_strains_percent": [5.3, 4.8], "area_angstrom2": 63.6, "formula": "Ge38O63W14Zn63", "electron_barrier_eV": -0.12, "hole_barrier_eV": 2.62, "interface_energy_J_per_m2": 1.48, "rough_electron_barrier_at_the_opposite_face_eV": 0.4, "k_mesh": [4, 4, 1], "largest_force_eV_per_angstrom": 0.174, "relaxation_settled": true, "thickest_mixed_layer_angstrom": 0.0, "contact_atoms": 52, "contact_atoms_over_3.6_angstrom_from_the_semiconductors": 36, "structure_from_the_learned_potential": {"lattice_angstrom": [[-1.619, 8.415, 0.0], [-6.478, -5.61, 0.0], [-1.402, -0.687, 37.856]], "species": ["Ge", "Ge", "Ge", "Ge", "W", "W", "W", "Ge", "Ge", "Ge", "Ge", "Ge", "W", "W", "Ge", "Ge", "Ge", "Ge", "O", "O", "O", "O", "O", "O", "Zn", "O", "Zn", "Zn", "Zn", "Zn", "Zn", "Zn", "O", "O", "O", "O", "O", "O", "O", "Zn", "Zn", "Zn", "Zn", "Zn", "Zn", "Zn", "O", "O", "O", "O", "O", "O", "O", "Zn", "Zn", "Zn", "Zn", "Zn", "Zn", "Zn", "O", "O", "O", "O", "O", "O", "O", "Zn", "Zn", "Zn", "Zn", "Zn", "Zn", "Zn", "O", "O", "O", "O", "O", "O", "O", "Zn", "Zn", "Zn", "Zn", "Zn", "Zn", "Zn", "O", "O", "O", "O", "O", "O", "O", "Zn", "Zn", "Zn", "Zn", "Zn", "Zn", "Zn", "O", "O", "O", "O", "O", "O", "O", "Zn", "Zn", "Zn", "Zn", "Zn", "Zn", "Zn", "O", "O", "O", "O", "O", "O", "O", "Zn", "Zn", "Zn", "Zn", "Zn", "Zn", "Zn", "O", "O", "O", "Zn", "O", "O", "O", "O", "Zn", "Zn", "Zn", "Zn", "Zn", "Zn", "Ge", "Ge", "Ge", "Ge", "Ge", "Ge", "Ge", "W", "W", "W", "Ge", "Ge", "Ge", "Ge", "Ge", "Ge", "Ge", "Ge", "Ge", "Ge", "Ge", "Ge", "W", "W", "W", "Ge", "Ge", "Ge", "Ge", "Ge", "Ge", "W", "W", "W"], "cartesian_positions_angstrom": [[-3.589, 4.24, -15.514], [-3.155, 1.38, -15.489], [-0.45, 0.431, -15.421], [-4.597, -3.263, -15.428], [-2.544, -1.392, -15.486], [-5.815, 2.343, -15.483], [-0.961, 3.286, -15.442], [-5.259, -0.601, -15.288], [-1.438, 6.146, -15.236], [-0.443, 1.994, -13.227], [-6.159, 3.675, -13.22], [-2.581, 3.455, -13.261], [-1.823, 7.738, -13.091], [-4.727, -2.133, -13.097], [-4.442, 1.771, -13.163], [-2.874, -0.31, -12.715], [-3.486, 5.749, -12.612], [-6.4, 0.094, -12.555], [-4.847, -2.647, -10.976], [-1.638, 8.27, -10.971], [-1.604, 2.803, -10.731], [-3.302, 5.596, -10.659], [-6.472, 0.016, -10.629], [-4.881, 2.818, -10.636], [-6.459, -3.754, -10.29], [-3.149, 0.011, -10.719], [-4.978, 4.667, -10.131], [-3.231, 1.929, -10.135], [-6.487, 1.938, -10.083], [-1.649, 4.611, -10.091], [-1.558, -0.929, -10.019], [-4.788, -0.899, -10.069], [-6.445, -3.763, -8.282], [-4.886, 4.7, -8.158], [-6.494, 1.879, -8.124], [-1.624, 4.675, -8.131], [-1.608, -0.931, -8.093], [-4.856, -0.929, -8.13], [-3.23, 1.863, -8.142], [-3.24, 0.016, -7.479], [-4.847, 2.814, -7.531], [-1.587, 2.778, -7.556], [-3.255, 5.591, -7.494], [-6.49, 0.01, -7.5], [-6.468, -5.577, -7.482], [-4.887, -2.809, -7.506], [-4.868, -2.803, -5.547], [-6.48, 0.002, -5.535], [-3.238, 0.003, -5.519], [-4.856, 2.81, -5.552], [0.001, 0.011, -5.529], [-1.61, 2.802, -5.576], [-3.242, 5.606, -5.531], [-6.484, -3.732, -4.89], [-1.62, 4.665, -4.905], [-4.862, -0.933, -4.897], [-6.47, 1.873, -4.901], [-1.617, -0.939, -4.898], [-3.234, 1.882, -4.906], [-4.867, 4.673, -4.9], [-6.478, -3.74, -2.929], [-1.619, 4.675, -2.929], [-4.858, -0.935, -2.929], [-6.478, 1.87, -2.929], [-1.619, -0.935, -2.929], [-3.239, 1.87, -2.929], [-4.858, 4.675, -2.929], [-4.858, -2.805, -2.296], [-6.478, 0.0, -2.296], [-3.239, 0.0, -2.296], [-4.858, 2.805, -2.296], [0.0, 0.0, -2.296], [-1.619, 2.805, -2.296], [-3.239, 5.61, -2.296], [-4.858, -2.805, -0.316], [-6.478, 0.0, -0.316], [-3.239, 0.0, -0.316], [-4.858, 2.805, -0.316], [0.0, 0.0, -0.316], [-1.619, 2.805, -0.316], [-3.239, 5.61, -0.316], [-6.478, -3.74, 0.316], [-1.619, 4.675, 0.316], [-4.858, -0.935, 0.316], [-6.478, 1.87, 0.316], [-1.619, -0.935, 0.316], [-3.239, 1.87, 0.316], [-4.858, 4.675, 0.316], [-6.478, -3.74, 2.296], [-1.619, 4.675, 2.296], [-4.858, -0.935, 2.296], [-6.478, 1.87, 2.296], [-1.619, -0.935, 2.296], [-3.239, 1.87, 2.296], [-4.858, 4.675, 2.296], [-4.858, -2.805, 2.929], [-6.478, 0.0, 2.929], [-3.239, 0.0, 2.929], [-4.858, 2.805, 2.929], [0.0, 0.0, 2.929], [-1.619, 2.805, 2.929], [-3.239, 5.61, 2.929], [-4.857, -2.804, 4.933], [-6.479, -0.002, 4.917], [-3.238, -0.005, 4.923], [-4.863, 2.805, 4.925], [-0.002, -0.003, 4.917], [-1.619, 2.808, 4.914], [-3.235, 5.604, 4.922], [-6.486, -3.746, 5.507], [-1.615, 4.671, 5.523], [-4.863, -0.928, 5.524], [-6.484, 1.862, 5.513], [-1.618, -0.942, 5.517], [-3.235, 1.868, 5.502], [-4.852, 4.674, 5.519], [-3.227, 1.87, 7.499], [-6.499, -3.752, 7.507], [-1.611, -0.95, 7.519], [-6.488, 1.851, 7.514], [-1.607, 4.67, 7.524], [-4.871, -0.916, 7.537], [-4.846, 4.677, 7.536], [-4.882, -2.809, 8.026], [-3.209, 5.606, 8.118], [-4.861, 2.776, 8.057], [-3.22, 0.004, 8.079], [-6.497, 0.003, 8.155], [-1.627, 2.808, 8.131], [-6.474, -5.616, 8.117], [-4.882, -2.805, 10.05], [-3.226, 0.002, 10.084], [-4.875, 2.797, 10.061], [-4.872, 4.671, 10.443], [-3.208, 5.584, 10.154], [-1.646, 2.819, 10.127], [-8.081, 2.789, 10.11], [-6.49, -0.008, 10.198], [-4.836, -0.943, 10.544], [-1.613, 4.656, 10.914], [-6.519, -3.749, 10.738], [-3.268, 1.872, 10.755], [-1.593, -0.943, 10.769], [-6.474, 1.878, 10.806], [-5.834, -3.822, 13.122], [-2.138, -0.472, 13.148], [-3.402, 1.869, 13.265], [-6.132, 2.286, 13.294], [-1.753, 6.267, 13.317], [-1.373, 3.5, 13.385], [-4.065, -2.078, 13.48], [-6.245, -2.629, 15.507], [-3.272, 6.858, 15.544], [-4.764, 2.107, 15.591], [-7.516, 3.007, 15.529], [-6.793, 0.229, 15.49], [-2.047, 1.229, 15.551], [-2.782, 4.028, 15.517], [-5.323, 4.872, 15.578], [-4.224, -0.634, 15.599], [-2.872, 5.454, 17.822], [-4.512, 0.778, 17.865], [-6.129, -3.896, 17.829], [-1.791, -0.272, 17.848], [-5.035, 3.461, 17.858], [-6.664, -1.215, 17.812], [-2.329, 2.639, 17.805], [-3.962, -2.089, 17.839], [-7.202, 1.601, 17.797], [-5.288, 5.012, 20.133], [-6.956, 0.274, 20.142], [-2.085, 1.275, 20.144], [-4.235, -0.761, 20.137], [-7.458, 2.978, 20.112], [-2.584, 3.973, 20.144], [-4.766, 2.118, 20.126], [-6.413, -2.566, 20.131], [-3.126, 6.799, 20.126]]}, "structure_relaxed_in_r2scan": {"lattice_angstrom": [[-1.619, 8.415, 0.0], [-6.478, -5.61, 0.0], [-1.317, -0.552, 37.837]], "species": ["Ge", "Ge", "Ge", "Ge", "W", "W", "W", "Ge", "Ge", "Ge", "Ge", "Ge", "W", "W", "Ge", "Ge", "Ge", "Ge", "O", "O", "O", "O", "O", "O", "Zn", "O", "Zn", "Zn", "Zn", "Zn", "Zn", "Zn", "O", "O", "O", "O", "O", "O", "O", "Zn", "Zn", "Zn", "Zn", "Zn", "Zn", "Zn", "O", "O", "O", "O", "O", "O", "O", "Zn", "Zn", "Zn", "Zn", "Zn", "Zn", "Zn", "O", "O", "O", "O", "O", "O", "O", "Zn", "Zn", "Zn", "Zn", "Zn", "Zn", "Zn", "O", "O", "O", "O", "O", "O", "O", "Zn", "Zn", "Zn", "Zn", "Zn", "Zn", "Zn", "O", "O", "O", "O", "O", "O", "O", "Zn", "Zn", "Zn", "Zn", "Zn", "Zn", "Zn", "O", "O", "O", "O", "O", "O", "O", "Zn", "Zn", "Zn", "Zn", "Zn", "Zn", "Zn", "O", "O", "O", "O", "O", "O", "O", "Zn", "Zn", "Zn", "Zn", "Zn", "Zn", "Zn", "O", "O", "O", "Zn", "O", "O", "O", "O", "Zn", "Zn", "Zn", "Zn", "Zn", "Zn", "Ge", "Ge", "Ge", "Ge", "Ge", "Ge", "Ge", "W", "W", "W", "Ge", "Ge", "Ge", "Ge", "Ge", "Ge", "Ge", "Ge", "Ge", "Ge", "Ge", "Ge", "W", "W", "W", "Ge", "Ge", "Ge", "Ge", "Ge", "Ge", "W", "W", "W"], "cartesian_positions_angstrom": [[-3.645, 4.216, -15.493], [-3.04, 1.395, -15.494], [-0.435, 0.457, -15.421], [-4.625, -3.27, -15.435], [-2.536, -1.412, -15.499], [-5.852, 2.345, -15.488], [-0.806, 3.247, -15.463], [-5.195, -0.59, -15.302], [-1.462, 6.173, -15.261], [-0.43, 2.053, -13.173], [-6.157, 3.602, -13.167], [-2.484, 3.638, -13.325], [-1.869, 7.777, -13.103], [-4.649, -2.157, -13.118], [-4.24, 1.89, -13.293], [-2.903, -0.24, -12.619], [-3.581, 5.822, -12.594], [-6.413, 0.028, -12.572], [-4.848, -2.688, -10.899], [-1.653, 8.291, -10.901], [-1.586, 2.784, -10.665], [-3.307, 5.596, -10.655], [-6.471, 0.004, -10.669], [-4.903, 2.827, -10.602], [-6.444, -3.774, -10.264], [-3.166, 0.03, -10.682], [-4.975, 4.671, -10.105], [-3.245, 1.961, -10.143], [-6.499, 1.925, -10.094], [-1.658, 4.61, -10.113], [-1.564, -0.933, -10.001], [-4.804, -0.924, -10.07], [-6.439, -3.765, -8.241], [-4.881, 4.701, -8.12], [-6.502, 1.868, -8.116], [-1.625, 4.68, -8.137], [-1.613, -0.932, -8.068], [-4.858, -0.926, -8.12], [-3.238, 1.868, -8.126], [-3.244, 0.022, -7.485], [-4.858, 2.81, -7.543], [-1.588, 2.781, -7.578], [-3.247, 5.59, -7.491], [-6.492, 0.005, -7.504], [-6.467, -5.582, -7.479], [-4.884, -2.803, -7.5], [-4.867, -2.802, -5.528], [-6.48, -0.001, -5.526], [-3.239, 0.003, -5.512], [-4.858, 2.806, -5.545], [0.002, 0.008, -5.513], [-1.609, 2.801, -5.575], [-3.24, 5.604, -5.516], [-6.486, -3.732, -4.9], [-1.618, 4.661, -4.913], [-4.86, -0.931, -4.904], [-6.469, 1.871, -4.909], [-1.618, -0.939, -4.906], [-3.232, 1.885, -4.919], [-4.866, 4.67, -4.91], [-6.478, -3.74, -2.929], [-1.619, 4.675, -2.929], [-4.858, -0.935, -2.929], [-6.478, 1.87, -2.929], [-1.619, -0.935, -2.929], [-3.239, 1.87, -2.929], [-4.858, 4.675, -2.929], [-4.858, -2.805, -2.296], [-6.478, 0.0, -2.296], [-3.239, 0.0, -2.296], [-4.858, 2.805, -2.296], [0.0, 0.0, -2.296], [-1.619, 2.805, -2.296], [-3.239, 5.61, -2.296], [-4.858, -2.805, -0.316], [-6.478, 0.0, -0.316], [-3.239, 0.0, -0.316], [-4.858, 2.805, -0.316], [0.0, 0.0, -0.316], [-1.619, 2.805, -0.316], [-3.239, 5.61, -0.316], [-6.478, -3.74, 0.316], [-1.619, 4.675, 0.316], [-4.858, -0.935, 0.316], [-6.478, 1.87, 0.316], [-1.619, -0.935, 0.316], [-3.239, 1.87, 0.316], [-4.858, 4.675, 0.316], [-6.478, -3.74, 2.296], [-1.619, 4.675, 2.296], [-4.858, -0.935, 2.296], [-6.478, 1.87, 2.296], [-1.619, -0.935, 2.296], [-3.239, 1.87, 2.296], [-4.858, 4.675, 2.296], [-4.858, -2.805, 2.929], [-6.478, 0.0, 2.929], [-3.239, 0.0, 2.929], [-4.858, 2.805, 2.929], [0.0, 0.0, 2.929], [-1.619, 2.805, 2.929], [-3.239, 5.61, 2.929], [-4.871, -2.826, 4.919], [-6.495, -0.019, 4.905], [-3.248, -0.027, 4.905], [-4.876, 2.787, 4.915], [-0.023, -0.027, 4.906], [-1.637, 2.787, 4.905], [-3.251, 5.59, 4.911], [-6.5, -3.768, 5.516], [-1.633, 4.655, 5.533], [-4.874, -0.944, 5.525], [-6.501, 1.849, 5.527], [-1.636, -0.959, 5.55], [-3.252, 1.842, 5.52], [-4.864, 4.657, 5.54], [-3.266, 1.808, 7.496], [-6.528, -3.797, 7.494], [-1.652, -0.986, 7.533], [-6.526, 1.832, 7.507], [-1.644, 4.629, 7.514], [-4.898, -0.943, 7.505], [-4.87, 4.643, 7.536], [-4.918, -2.827, 8.045], [-3.232, 5.573, 8.171], [-4.885, 2.738, 8.082], [-3.266, -0.048, 8.172], [-6.521, -0.03, 8.157], [-1.662, 2.758, 8.133], [-6.516, -5.651, 8.168], [-4.943, -2.843, 10.02], [-3.289, -0.077, 10.148], [-4.897, 2.746, 10.07], [-4.946, 4.637, 10.443], [-3.249, 5.511, 10.187], [-1.694, 2.726, 10.099], [-8.152, 2.726, 10.147], [-6.565, -0.032, 10.14], [-4.954, -0.974, 10.76], [-1.624, 4.561, 10.894], [-6.561, -3.794, 10.772], [-3.308, 1.808, 10.819], [-1.653, -1.017, 10.893], [-6.514, 1.826, 10.817], [-5.808, -3.966, 13.12], [-2.459, -0.804, 13.304], [-3.183, 1.736, 13.331], [-5.904, 2.303, 13.234], [-1.788, 6.482, 13.284], [-1.282, 3.651, 13.318], [-4.892, -1.6, 13.134], [-6.035, -2.447, 15.386], [-3.004, 6.954, 15.65], [-4.768, 2.196, 15.564], [-7.354, 3.129, 15.444], [-6.81, 0.33, 15.527], [-1.853, 1.329, 15.537], [-2.808, 4.108, 15.317], [-5.172, 5.106, 15.554], [-4.059, -0.505, 15.559], [-2.752, 5.527, 17.804], [-4.416, 0.886, 17.822], [-5.987, -3.773, 17.759], [-1.666, -0.143, 17.866], [-4.936, 3.588, 17.775], [-6.571, -1.118, 17.755], [-2.231, 2.729, 17.74], [-3.842, -1.941, 17.8], [-7.093, 1.735, 17.825], [-5.202, 5.118, 20.108], [-6.816, 0.388, 20.128], [-1.958, 1.418, 20.091], [-4.125, -0.64, 20.12], [-7.346, 3.092, 20.103], [-2.507, 4.101, 20.156], [-4.633, 2.263, 20.12], [-6.277, -2.432, 20.086], [-3.038, 6.9, 20.137]]}}], "notes_on_the_results": {"notes": ["at electron barriers under 0.37 eV the Fermi level is inside r²SCAN's own conduction band, whose electrons may hold the barrier up"]}, "run_times": ["structure search with the learned potential PET-MAD, 2 runs (178 to 212 atoms): 617 to 930 s each on 16 vCPUs (AMD EPYC, Intel Xeon).", "r²SCAN relaxation in our DFT code, 2 runs (178 to 212 atoms): 499 to 510 s each on 16 vCPUs (Intel Xeon).", "r²SCAN single point in our DFT code (212 atoms): 1,752 s on 16 vCPUs (Intel Xeon).", "r²SCAN single point in our DFT code (178 atoms): 223 s on 16 vCPUs (AMD EPYC)."]}